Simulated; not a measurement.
{"formula": "CdIn2O4", "space_group": "Fd-3m", "property": "Seebeck coefficient against doping and temperature", "of": {"carriers": "electrons"}, "method": {"name": "Boltzmann equation at a constant relaxation time, on r²SCAN's bands with spin–orbit coupling", "program": "The DFT code and BoltzTraP2 26.3.1", "known_error": "In our only tests with gaps over 1 eV in r²SCAN, on three oxides and TiCoSb, whose gaps reach 2.2 eV, it fell short of all 14 measured coefficients, typically by a third."}, "notes": ["BoltzTraP2 interpolated the bands from 73 k-points that symmetry leaves distinct, and misses further points near the edges by about 3 meV.", "Each mass is that of one parabolic band with as many electrons and the same conductivity or Seebeck coefficient.", "While one sign of carrier conducts, the coefficient depends on how the relaxation time changes with energy, and not on its length. The second set of values has scattering in proportion to the density of states, which in doped crystals missed measurements by more, nearly always falling short, and sometimes had the wrong sign.", "The highest power factor is sought among the dopings of 10¹⁷ to 10²¹ per cm³ that give the coefficient the carriers' own sign, and leave the Fermi level within 0.5 eV of the gap.", "Doping only moves the Fermi level in the static crystal's bands, which is crude at 10²¹ per cm³. Phonon drag and polarons are left out, and whether the crystal can be so doped or so heated isn't calculated.", "The remaining notes are on the crystal's structure and ground state.", "The gap of an oxide of Zn, Cd, In or tetravalent Sn in r²SCAN is often half the real one."], "caution": "Some of these results are doubtful; see the notes after them.", "values": {"net_doping_per_cm3": [1e+18, 1e+19, 1e+20, 1e+21], "seebeck_coefficient_microvolt_per_K": {"300 K": [-289, -118, -31, null], "600 K": [-380, -192, -62, null], "900 K": [-435, -243, -90, null]}, "seebeck_coefficient_with_scattering_by_density_of_states_microvolt_per_K": {"300 K": [-240, -82, -15, null], "600 K": [-328, -145, -31, null], "900 K": [-380, -190, -49, null]}, "conductivity_over_relaxation_time_1e18_per_ohm_m_s": {"300 K": [0.13, 1.3, 11, null], "600 K": [0.13, 1.2, 11, null], "900 K": [0.12, 1.2, 11, null]}, "fermi_level_above_the_conduction_band_bottom_eV": {"300 K": [-0.02, 0.07, 0.34, null], "600 K": [-0.1, 0.04, 0.33, null], "900 K": [-0.2, 0.0, 0.32, null]}, "conductivity_mass_in_electron_masses": {"300 K": [0.21, 0.22, 0.26, null], "600 K": [0.22, 0.23, 0.26, null], "900 K": [0.23, 0.24, 0.27, null]}, "seebeck_mass_in_electron_masses": {"300 K": [0.2, 0.2, 0.22, null], "600 K": [0.21, 0.21, 0.23, null], "900 K": [0.21, 0.21, 0.23, null]}, "highest_power_factor_over_relaxation_time_1e10_W_per_m_K2_s": {"300 K": 1.8, "600 K": 5.0, "900 K": 9.1}, "doping_at_that_power_factor_per_cm3": {"300 K": 8e+18, "600 K": 2e+19, "900 K": 4e+19}, "seebeck_coefficient_at_that_power_factor_microvolt_per_K": {"300 K": -132, "600 K": -131, "900 K": -134}, "gap_of_these_bands_eV": 1.56}, "structure": {"origin_choice": 2, "cell": {"a": 9.201}, "sites": [["Cd", "8a", 0.125, 0.125, 0.125], ["In", "16d", 0.5, 0.5, 0.5], ["O", "32e", 0.2631, 0.2631, 0.2631]], "relaxed_in": "r²SCAN", "starting_structure": "a measured one from the Crystallography Open Database"}, "ground_state": {"method": "r²SCAN", "program": "dft", "energy_above_hull_meV_per_atom": 0, "magnetic_order": "none"}, "notes_on_the_results": {"notes": ["The bands have a gap of 1.56 eV, against a gap of 1.57 eV without spin–orbit coupling.", "Within 0.3 eV of their bottom, the conduction bands have minima at Γ (one valley).", "A null Seebeck coefficient at one doping is where the Fermi level would lie over 0.5 eV beyond the gap, which wasn't calculated."]}, "run_times": {"this_property": ["r²SCAN+SOC single point with band energies, 3 runs (14 atoms, 4×4×4 k-mesh): from 7 s (bands at 10 k-points) to 34 s (bands at 87 k-points) on 16 vCPUs (Intel Xeon), summing to 50 s.", "BoltzTraP2, band interpolation and Boltzmann transport (14 atoms, 12 bands, 73 irreducible k-points): 4 s on 4 vCPUs (AMD EPYC).", "BoltzTraP2, band interpolation and search for valleys (14 atoms, 12 bands, 73 irreducible k-points): 2 s on 4 vCPUs (AMD EPYC).", "Together these used 14 vCPU-minutes."]}}